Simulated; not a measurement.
{"series": "Guests put into the same voids of amorphous W₃₉Si₂₃N₃₈, in which only the guest changes", "guest": "Hf", "host": "amorphous W₃₉Si₂₃N₃₈", "what": "One extra Hf atom, put in turn into each cell's roomiest void and the roomiest that lies 4.5 Å or more from that, and the lowest way that was found out of the place in which it comes to rest. That can be the site of a host atom, which it has pushed away. These are single hops, often uphill or with neighbours moving too, and not a path across the film.", "method": "Plane-wave PAW DFT in our DFT code, in neutral cells at the host's own lattice, with a Gaussian smearing of 0.1 eV and no vibrational terms. r²SCAN relaxed the atoms to about 0.025 eV/Å, and ran climbing-image elastic bands to 0.06, at the one k-point (¼, ¼, ¼) and without the program's default test that a top has only one unstable direction. Its energies are single points with a search for lower electronic states, on a shifted 2×2×2 mesh, with a smooth cutoff centred on 510 eV, and are extrapolated to no smearing. PBEsol and RPBE have the same structures, scaled to the host's volume in that functional, with no relaxation or search of their own, so a very low barrier can come out negative. They start from r²SCAN's state, or for a foreign guest from V to Ni afresh, with a moment on it.", "search": "The learned potential PET-MAD-S 1.6 let the guest fall, up to six times, to any lower state that it found within 2 Å or behind a barrier under 0.3 eV. It then pulled it in up to 16 directions until it rested in a well 2 Å or more away, and relaxed up to six of those paths. r²SCAN ran up to four of the lowest. From r²SCAN's start, another learned potential then made bands to up to 32 points around the guest, and r²SCAN ran up to three of the lowest. Where r²SCAN met a lower start, both searches proposed again from there, for up to six rounds in all. r²SCAN's lowest band from the last start that moves the guest 1.8 Å or more is given, with any that ends in a well preferred.", "definitions": "The solution energy is the cell's with the guest, less the host's and that of an atom of the guest's element. Where the host relaxed to a lower state once the guest was taken out, that state is the reference (host_settled_by_eV). The barrier is the path's top over its start, and the top over the element is the sum of those two. Any settling of the glass along the path counts in its top and end. Where the guest's resting place includes the chief moves of a still lower state, which the same cell reached once a guest was taken out in another run, that one is the reference (host_settled_in_another_run_by_eV). An element's reference is its crystal, relaxed in each functional: hexagonal close-packed Hf. A rate is (kT/h) exp(−barrier/kT), with that prefactor assumed, for a guest that is already at the start. It ignores the hop back, and so is no rate of diffusion. Neighbours lie within 0.45 Å of the sum of the two covalent radii. Charges and volumes are Bader's, and are null where the program warned of unstable basins at or beside the guest, and for Be, whose charges proved erratic. Moments are Hirshfeld's, and in a host that is otherwise no magnet a small one on the cell alone may be an artefact. atoms_near lists those within 3.6 Å of the guest, by their x, y and z from it in Å. band is at the one k-point, and gives each image's distance of the guest from its start in Å, and its energy in eV. Of the other bands, an unfinished one was usually stopped as too high, so its top is no saddle, and one to no well ends under 0.05 eV below its top. band's_warnings are the program's own codes. estimated_change_at_a_relaxed_volume_eV comes from the pressures and the bulk modulus, and isn't included in any value.", "lab_check": "This missed its check. It rests on three loose measurements of Cu's activation energy, with a mark of 25% on average. The last probably includes the energy of solution, and our mean top over the element is 58% under it. We found no value that we could use for amorphous Ta–N, Ta–Si–N, Ti–Si–N, W–N or a carbide. In 32 scored cases in metallic glasses the same barrier was on average 53% off, and too low in all. So these single hops' barriers and rates shouldn't be taken for those of long-range diffusion. No solution energy was checked.", "known_errors": "Sites differ, so in nitrides and carbides a case's mean solution energy has a standard error of about 0.24 eV (34% of its typical size), and its mean barrier one of 0.23 eV (18%). In other hosts those are 0.16 eV (26%) and 0.18 eV (16%). A missed path leaves a barrier too high, and a missed site leaves a solution energy too high and usually its barrier too low. A settling of the glass that no run exposed counts as binding, and leaves a solution energy too low. The later rounds of the search lowered the first round's top by over 0.1 eV in 161 of 791 voids. In 5% of hops the motion across the top is chiefly the host's, so the barrier of the guest's own step may differ. In 15 cases, a search twice as hard from another seed moved 90 solution energies by a mean of 0.24 eV (31% of their mean size): 22 down and 14 up by over 0.1 eV, and at worst by 2.0. It moved 88 barriers by a mean of 0.29 eV (22% of their mean size): 22 down and 24 up by over 0.1 eV, and at worst by 2.5. It moved those 15 cases' mean barriers by a mean of 0.16 eV (12% of their mean size). Going from the one k-point to the mesh moved 1309 barriers of voids and vacancies by a mean of 0.05 eV (5% of their mean size), and a 3×3×3 mesh then moved 16 voids' barriers by a mean of 0.02 eV (1% of their mean size). VASP's r²SCAN, on the same structures, differed from 23 barriers by a mean of 0.005 eV (0.5% of their mean size). The test of a top's order left 13 voids' barriers unchanged, 12 of them in metallic glasses. Three more, in trial cells of nitrides, gave no comparison, as the repeat found a lower start. No larger cell was tried.", "the_host": {"cells": "3 periodic cells with no surface, chosen from four or five for a low energy and no strong Bragg peak, though so small a cell can be partly ordered or demixed. Learned potentials quenched them from the melt (NEP89, under 1 GPa, at about 7 and 30 K/ps), with springs to keep hot anions from pairing. The learned PET-MAD-S 1.6 annealed each briefly and kept whichever of 330 or more local disturbances, swaps of unlike atoms among them, lowered it, and r²SCAN relaxed it to about zero stress. Such a glass can still settle further, and a deposited film can be more porous, less pure or crystalline.", "atoms_in_a_cell": {"N": 43, "Si": 26, "W": 43}, "in_r²SCAN_without_spin": {"density_g_cm3": 10.99, "one_cell's_rough_bulk_modulus_GPa": 190, "states_at_the_Fermi_level_per_eV_and_atom": 0.27, "mean_Bader_charges_e": {"N": -1.89, "Si": 1.61, "W": 0.91}}}, "over_the_voids": {"solution_energy_eV": {"count": 6, "mean": {"r²SCAN": -2.05, "PBEsol": -2.22, "RPBE": -1.58}, "r²SCAN's_range": [-4.12], "r²SCAN's_standard_error": 0.49, "methods'_agreement_beyond_0.05_eV": {"on_each_member's_sign": {"agree": 6, "disagree": 0}, "on_each_pair's_order": {"agree": 13, "disagree": 1, "too_close_to_tell": 1}}}, "barrier_eV": {"count": 6, "mean": {"r²SCAN": 2.0, "PBEsol": 2.01, "RPBE": 1.77}, "r²SCAN's_range": [3.39], "r²SCAN's_standard_error": 0.36, "methods'_agreement_beyond_0.05_eV": {"on_each_member's_sign": {"agree": 6, "disagree": 0}, "on_each_pair's_order": {"agree": 14, "disagree": 0, "too_close_to_tell": 1}}}, "top_over_the_element_eV": {"count": 6, "mean": {"r²SCAN": -0.05, "PBEsol": -0.21, "RPBE": 0.19}, "r²SCAN's_range": [-0.73, 0.87], "r²SCAN's_standard_error": 0.27, "methods'_agreement_beyond_0.05_eV": {"on_each_member's_sign": {"agree": 5, "disagree": 1}, "on_each_pair's_order": {"agree": 14, "disagree": 1}}}}, "voids": [{"cell": 1, "solution_energy_eV": {"r²SCAN": -1.93, "PBEsol": -1.93, "RPBE": -1.51}, "barrier_eV": {"r²SCAN": 1.88, "PBEsol": 1.85, "RPBE": 1.59}, "top_over_the_element_eV": {"r²SCAN": -0.04, "PBEsol": -0.08, "RPBE": 0.08}, "end_over_start_eV": {"r²SCAN": 0.52, "PBEsol": 0.67, "RPBE": 0.2}, "log10_of_the_hop's_rate_per_s": {"100 °C": {"r²SCAN": -12.5, "PBEsol": -12.1, "RPBE": -8.6, "spread": 3.9}, "400 °C": {"r²SCAN": -0.9, "PBEsol": -0.7, "RPBE": 1.2, "spread": 2.1}}, "in_r²SCAN": {"start's_distance_from_the_void_Å": 0.4, "at_the_start": {"neighbours": {"N": {"count": 4, "shortest_Å": 2.03, "mean_Å": 2.26}, "Si": {"count": 4, "shortest_Å": 2.8, "mean_Å": 2.98}, "W": {"count": 4, "shortest_Å": 2.97, "mean_Å": 3.11}}, "charge_e": 2.03, "volume_Å³": 12.8, "moment_μB": 0.0, "atoms_near": "N 0.31 0.63 -1.91; N -1.27 -1.78 -0.45; N 1.38 1.56 1.00; N 0.37 -0.62 2.36; Si -2.72 -0.66 0.06; Si -0.19 2.53 1.37; N 2.91 -0.13 -0.55; W -2.32 1.69 0.78; Si 1.68 0.51 2.40; W 0.53 -2.99 -0.20; W -1.59 1.44 -2.34; W -1.59 -0.36 2.81; Si 2.81 1.67 -0.23; Si -1.45 -2.08 -2.18; Si 1.18 0.45 -3.36"}, "host_atoms_displaced_over_1_Å_at_the_start": {"Si": 1}, "rise_in_the_cell's_pressure_on_insertion_GPa": 1.35, "estimated_change_at_a_relaxed_volume_eV": {"solution_energy": -0.07, "barrier": -0.19}, "at_the_top": {"neighbours": {"N": {"count": 3, "shortest_Å": 1.97, "mean_Å": 2.04}, "Si": {"count": 5, "shortest_Å": 2.93, "mean_Å": 3.07}, "W": {"count": 4, "shortest_Å": 3.12, "mean_Å": 3.59}}, "charge_e": 2.23, "volume_Å³": 14.0, "moment_μB": 0.0, "atoms_near": "N -0.80 0.38 -1.76; N 1.71 -1.05 -0.31; N -0.38 0.95 1.84; Si 0.28 -0.25 2.90; Si 2.33 1.87 0.28; N 2.47 1.22 -1.34; Si 2.55 -0.46 -1.72; Si 0.09 -0.13 -3.12; W 0.43 2.88 1.13; N 1.74 -1.01 2.44; Si 2.62 -1.46 1.05; N -0.34 3.06 -0.85; N -3.02 1.35 -0.38; N -2.38 -2.40 -0.09; N 1.50 -1.01 -2.93; Si -1.97 1.28 2.52; N -0.97 -1.43 3.01"}, "moving_most_across_the_top": "the guest", "at_the_end": {"neighbours": {"N": {"count": 5, "shortest_Å": 2.06, "mean_Å": 2.13}, "Si": {"count": 4, "shortest_Å": 2.77, "mean_Å": 3.06}, "W": {"count": 3, "shortest_Å": 2.88, "mean_Å": 3.32}}, "charge_e": 2.4, "volume_Å³": 11.5, "moment_μB": 0.0}, "jump_Å": 2.32, "neighbours_left_behind": 8, "other_atoms_that_moved_over_1_Å": ["Si 2.3"], "band": [[0.0, 0.0], [0.2, 0.38], [0.5, 0.64], [0.6, 0.51], [0.6, 0.87], [0.8, 0.71], [0.8, 0.93], [1.4, 1.79], [2.1, 1.13], [2.3, 0.84], [2.3, 0.61]], "other_bands'_tops_eV": ["1.83", "2.66", "2.46 (unfinished)", "2.78 (unfinished)"], "moved_with_spin": false, "rise_in_the_cell's_pressure_from_start_to_top_GPa": 1.56}}, {"cell": 1, "doubts": ["Some of these results are doubtful; see the notes after them."], "solution_energy_eV": {"r²SCAN": -4.12, "PBEsol": -4.17, "RPBE": -3.31}, "barrier_eV": {"r²SCAN": 3.39, "PBEsol": 3.3, "RPBE": 3.06}, "top_over_the_element_eV": {"r²SCAN": -0.73, "PBEsol": -0.87, "RPBE": -0.24}, "end_over_start_eV": {"r²SCAN": 3.2, "PBEsol": 2.93, "RPBE": 2.59}, "log10_of_the_hop's_rate_per_s": {"100 °C": {"r²SCAN": -32.8, "PBEsol": -31.7, "RPBE": -28.5, "spread": 4.3}, "400 °C": {"r²SCAN": -12.2, "PBEsol": -11.6, "RPBE": -9.8, "spread": 2.4}}, "host_settled_by_eV": {"r²SCAN": 0.41}, "in_r²SCAN": {"start's_distance_from_the_void_Å": 3.0, "at_the_start": {"neighbours": {"N": {"count": 5, "shortest_Å": 2.17, "mean_Å": 2.26}, "Si": {"count": 3, "shortest_Å": 2.92, "mean_Å": 3.01}, "W": {"count": 3, "shortest_Å": 3.34, "mean_Å": 3.46}}, "charge_e": 2.38, "volume_Å³": 11.8, "moment_μB": 0.0, "atoms_near": "N 0.36 2.04 0.66; N 0.05 -0.58 2.15; N -0.41 -2.17 -0.32; N 2.07 -0.59 -0.83; N -2.32 0.26 -0.18; Si 0.08 0.90 -2.77; Si -0.62 -1.93 -2.15; Si 2.99 0.84 -0.48; N 2.81 0.93 1.26; W 0.47 3.01 -1.37; Si 1.74 2.25 1.77; N -1.71 1.03 -2.76; Si -1.45 -3.03 0.71; Si -3.24 -0.60 1.02; W 1.72 -1.07 -2.81; N -1.69 2.96 -0.72; Si -0.82 3.36 0.81; Si -3.01 1.83 -0.57; Si 0.91 -3.42 -0.52; W 1.84 0.03 3.07"}, "host_atoms_displaced_over_1_Å_at_the_start": {"N": 1, "Si": 4, "W": 2}, "rise_in_the_cell's_pressure_on_insertion_GPa": -0.75, "estimated_change_at_a_relaxed_volume_eV": {"solution_energy": 0.1, "barrier": -0.27}, "at_the_top": {"neighbours": {"N": {"count": 5, "shortest_Å": 2.03, "mean_Å": 2.2}, "Si": {"count": 4, "shortest_Å": 2.76, "mean_Å": 2.91}, "W": {"count": 3, "shortest_Å": 2.72, "mean_Å": 3.09}}, "charge_e": 2.19, "volume_Å³": 12.0, "moment_μB": 0.0, "atoms_near": "N 0.70 -1.85 0.46; N 1.10 1.18 -1.31; N -2.07 -0.79 0.46; N -1.27 1.90 0.11; N -0.36 0.37 2.28; W -0.69 -1.56 2.12; Si 2.52 1.12 -0.15; Si -0.27 2.46 -1.30; Si -2.66 0.84 0.36; W 2.45 -1.07 1.15; N -1.93 -0.96 -2.27; Si -2.58 -1.78 -0.92; N -1.08 1.81 -2.69; N 3.47 -0.28 -0.63; Si -2.43 0.67 -2.49"}, "moving_most_across_the_top": "the guest", "at_the_end": {"neighbours": {"N": {"count": 4, "shortest_Å": 2.11, "mean_Å": 2.18}, "Si": {"count": 3, "shortest_Å": 2.65, "mean_Å": 2.92}, "W": {"count": 5, "shortest_Å": 2.77, "mean_Å": 2.95}}, "charge_e": 1.93, "volume_Å³": 12.1, "moment_μB": 0.0}, "jump_Å": 3.25, "neighbours_left_behind": 8, "other_atoms_that_moved_over_1_Å": [], "band": [[0.0, 0.0], [0.1, 0.18], [0.5, 0.88], [0.9, 1.02], [1.3, 1.75], [1.9, 2.88], [2.3, 3.31], [2.6, 3.29], [2.7, 3.26], [2.9, 3.31], [3.2, 3.04]], "other_bands'_tops_eV": ["3.31", "3.31", "6.19 (unfinished)", "7.24 (unfinished)"], "moved_with_spin": false, "rise_in_the_cell's_pressure_from_start_to_top_GPa": 1.68}, "notes_on_the_results": {"doubts": ["The host settled by 0.4 eV around this guest, so its cell is no longer quite the one that other guests met."]}}, {"cell": 2, "doubts": ["Some of these results are doubtful; see the notes after them."], "solution_energy_eV": {"r²SCAN": -2.15, "PBEsol": -2.32, "RPBE": -1.72}, "barrier_eV": {"r²SCAN": 1.69, "PBEsol": 1.83, "RPBE": 1.62}, "top_over_the_element_eV": {"r²SCAN": -0.46, "PBEsol": -0.49, "RPBE": -0.09}, "end_over_start_eV": {"r²SCAN": 1.33, "PBEsol": 1.48, "RPBE": 1.26}, "log10_of_the_hop's_rate_per_s": {"100 °C": {"r²SCAN": -10.0, "PBEsol": -11.8, "RPBE": -9.0, "spread": 2.8}, "400 °C": {"r²SCAN": 0.5, "PBEsol": -0.5, "RPBE": 1.0, "spread": 1.5}}, "in_r²SCAN": {"start's_distance_from_the_void_Å": 1.6, "at_the_start": {"neighbours": {"N": {"count": 4, "shortest_Å": 2.11, "mean_Å": 2.22}, "Si": {"count": 6, "shortest_Å": 2.73, "mean_Å": 2.98}, "W": {"count": 5, "shortest_Å": 2.83, "mean_Å": 3.3}}, "charge_e": 2.07, "volume_Å³": 12.4, "moment_μB": 0.0, "atoms_near": "N -1.22 0.24 -1.70; N 0.30 0.29 2.15; N 1.10 -0.99 -1.71; N -0.79 2.19 0.07; Si 1.97 -0.72 1.74; W 0.02 2.13 -1.87; Si -0.34 -0.86 -2.70; Si -1.22 -2.57 0.60; Si 1.96 2.13 0.37; W 2.36 0.66 -1.83; Si -0.40 -1.11 3.00; Si 0.81 1.96 2.43; W 2.48 -2.07 -0.63; Si -1.64 2.71 1.47; Si -2.71 0.95 -2.13; W 1.06 -3.10 1.45"}, "host_atoms_displaced_over_1_Å_at_the_start": {}, "rise_in_the_cell's_pressure_on_insertion_GPa": 0.6, "estimated_change_at_a_relaxed_volume_eV": {"solution_energy": -0.01, "barrier": -0.01}, "at_the_top": {"neighbours": {"N": {"count": 6, "shortest_Å": 2.14, "mean_Å": 2.33}, "Si": {"count": 5, "shortest_Å": 2.75, "mean_Å": 2.94}, "W": {"count": 1, "shortest_Å": 3.44, "mean_Å": 3.44}}, "charge_e": 2.35, "volume_Å³": 11.8, "moment_μB": 0.0, "atoms_near": "N -1.73 -1.27 -0.01; N 0.73 -0.07 -2.04; N -1.52 1.10 -1.19; N 1.01 2.16 -0.46; N 1.99 0.06 1.45; N -1.21 1.86 1.26; Si 0.83 -2.61 0.14; Si -0.71 0.73 -2.67; Si -2.53 1.49 0.15; Si 0.22 2.78 0.96; N -0.20 -1.41 2.83; Si 1.49 -1.34 2.48; Si -1.82 -2.52 1.25; W 2.01 1.74 -2.18"}, "moving_most_across_the_top": "N, 5.9 Å from the guest", "at_the_end": {"neighbours": {"N": {"count": 6, "shortest_Å": 2.16, "mean_Å": 2.33}, "Si": {"count": 5, "shortest_Å": 2.71, "mean_Å": 2.93}, "W": {"count": 1, "shortest_Å": 3.45, "mean_Å": 3.45}}, "charge_e": 2.36, "volume_Å³": 11.8, "moment_μB": 0.0}, "jump_Å": 1.97, "neighbours_left_behind": 9, "other_atoms_that_moved_over_1_Å": ["Si 1.1"], "band": [[0.0, 0.0], [0.5, 0.73], [1.1, 1.06], [1.6, 0.47], [1.7, 0.64], [1.9, 1.02], [1.9, 0.99], [2.0, 1.05], [2.0, 1.33], [2.0, 1.72], [2.0, 1.32]], "other_bands'_tops_eV": ["2.69 (unfinished)", "3.48 (unfinished)", "3.53 (unfinished)"], "moved_with_spin": false, "rise_in_the_cell's_pressure_from_start_to_top_GPa": 0.14}, "notes_on_the_results": {"doubts": ["The motion across the top is chiefly that of other atoms, so the barrier of the hopping atom's own step may differ."]}}, {"cell": 2, "solution_energy_eV": {"r²SCAN": -1.97, "PBEsol": -2.15, "RPBE": -1.57}, "barrier_eV": {"r²SCAN": 1.43, "PBEsol": 1.38, "RPBE": 1.26}, "top_over_the_element_eV": {"r²SCAN": -0.53, "PBEsol": -0.77, "RPBE": -0.3}, "end_over_start_eV": {"r²SCAN": 1.07, "PBEsol": 1.07, "RPBE": 0.98}, "log10_of_the_hop's_rate_per_s": {"100 °C": {"r²SCAN": -6.5, "PBEsol": -5.7, "RPBE": -4.2, "spread": 2.3}, "400 °C": {"r²SCAN": 2.4, "PBEsol": 2.8, "RPBE": 3.7, "spread": 1.3}}, "in_r²SCAN": {"start's_distance_from_the_void_Å": 1.2, "at_the_start": {"neighbours": {"N": {"count": 4, "shortest_Å": 2.14, "mean_Å": 2.2}, "Si": {"count": 2, "shortest_Å": 2.73, "mean_Å": 2.93}, "W": {"count": 10, "shortest_Å": 2.8, "mean_Å": 3.25}}, "charge_e": 1.96, "volume_Å³": 11.4, "moment_μB": 0.0, "atoms_near": "N -1.35 0.63 1.53; N 1.02 1.94 0.23; N -1.57 -0.26 -1.55; N 1.10 -0.96 1.71; Si -1.20 1.51 -1.93; W 1.61 -1.24 -1.92; W -0.13 -2.58 1.10; W 0.31 0.52 2.84; W 1.24 2.06 -1.90; W -0.91 -2.44 -1.72; W 2.68 -1.54 0.48; Si -2.60 1.56 0.80; N -2.23 2.32 -0.74; W -2.69 -1.15 1.86"}, "host_atoms_displaced_over_1_Å_at_the_start": {"N": 1}, "rise_in_the_cell's_pressure_on_insertion_GPa": 0.75, "estimated_change_at_a_relaxed_volume_eV": {"solution_energy": -0.02, "barrier": -0.06}, "at_the_top": {"neighbours": {"N": {"count": 5, "shortest_Å": 2.16, "mean_Å": 2.35}, "W": {"count": 8, "shortest_Å": 2.74, "mean_Å": 3.05}}, "charge_e": 1.87, "volume_Å³": 12.4, "moment_μB": 0.0, "atoms_near": "N -0.14 -1.89 1.03; N 0.10 2.00 -0.86; N -2.06 0.61 0.48; N 2.44 -0.38 0.21; W 2.12 1.46 -0.94; N 1.23 0.22 2.46; W -1.09 2.45 0.74; W 1.39 -2.42 -0.41; W -1.92 -1.03 1.82; W 0.13 -1.80 -2.59; W 0.10 1.41 -2.85; Si 2.79 -0.17 1.90; W 0.36 2.00 2.70; W -1.51 -3.15 0.13"}, "moving_most_across_the_top": "the guest", "at_the_end": {"neighbours": {"N": {"count": 5, "shortest_Å": 2.15, "mean_Å": 2.24}, "Si": {"count": 1, "shortest_Å": 3.01, "mean_Å": 3.01}, "W": {"count": 9, "shortest_Å": 2.69, "mean_Å": 3.2}}, "charge_e": 1.91, "volume_Å³": 11.7, "moment_μB": 0.0, "cell's_moment_μB": 0.5}, "jump_Å": 2.29, "neighbours_left_behind": 6, "other_atoms_that_moved_over_1_Å": ["W 1.3"], "band": [[0.0, 0.0], [0.1, 0.29], [0.1, 0.27], [0.1, 0.54], [0.1, 0.57], [0.0, 0.74], [0.2, 0.43], [0.6, 0.77], [1.1, 1.26], [1.8, 1.53], [2.3, 1.19]], "other_bands'_tops_eV": ["1.53", "2.74 (unfinished)", "2.84 (unfinished)", "3.02 (unfinished)", "4.56 (unfinished)"], "moved_with_spin": false, "rise_in_the_cell's_pressure_from_start_to_top_GPa": 0.91}}, {"cell": 3, "doubts": ["Some of these results are doubtful; see the notes after them."], "solution_energy_eV": {"r²SCAN": -1.76, "PBEsol": -2.01, "RPBE": -1.21}, "barrier_eV": {"r²SCAN": 2.63, "PBEsol": 2.77, "RPBE": 2.16}, "top_over_the_element_eV": {"r²SCAN": 0.87, "PBEsol": 0.76, "RPBE": 0.95}, "end_over_start_eV": {"r²SCAN": 0.93, "PBEsol": 1.13, "RPBE": 0.61}, "log10_of_the_hop's_rate_per_s": {"100 °C": {"r²SCAN": -22.6, "PBEsol": -24.5, "RPBE": -16.3, "spread": 8.2}, "400 °C": {"r²SCAN": -6.5, "PBEsol": -7.6, "RPBE": -3.0, "spread": 4.6}}, "host_settled_by_eV": {"r²SCAN": 0.65}, "in_r²SCAN": {"start's_distance_from_the_void_Å": 1.6, "at_the_start": {"neighbours": {"N": {"count": 6, "shortest_Å": 2.13, "mean_Å": 2.28}, "Si": {"count": 2, "shortest_Å": 2.76, "mean_Å": 2.76}, "W": {"count": 4, "shortest_Å": 2.87, "mean_Å": 3.08}}, "charge_e": 2.25, "volume_Å³": 11.7, "moment_μB": 0.0, "atoms_near": "N 0.78 -0.94 1.75; N -1.08 1.02 1.60; N 0.28 0.39 -2.23; N -2.04 -1.08 0.17; N 1.51 -1.48 -1.05; N 1.81 1.50 0.55; Si -2.10 -0.36 1.75; Si 0.44 -1.36 -2.36; W 1.58 1.74 -1.65; W 0.74 1.36 2.47; W 1.43 -2.70 0.63; N -0.99 -2.23 -2.09; N 3.15 -1.11 0.69; W -1.31 -3.15 -0.28; Si 3.19 -0.96 -1.09; N -1.67 3.07 -0.68"}, "host_atoms_displaced_over_1_Å_at_the_start": {"N": 1}, "rise_in_the_cell's_pressure_on_insertion_GPa": 0.49, "estimated_change_at_a_relaxed_volume_eV": {"solution_energy": -0.02, "barrier": -0.27}, "at_the_top": {"neighbours": {"N": {"count": 5, "shortest_Å": 1.96, "mean_Å": 2.21}, "Si": {"count": 3, "shortest_Å": 2.75, "mean_Å": 2.9}, "W": {"count": 7, "shortest_Å": 2.84, "mean_Å": 3.32}}, "charge_e": 2.22, "volume_Å³": 11.8, "moment_μB": 0.0, "atoms_near": "N 0.98 -0.21 1.69; N -1.21 -1.53 -0.55; N 0.88 1.76 -0.65; N -0.72 1.94 1.25; N -2.02 0.89 -1.34; Si 0.99 2.38 0.96; W -1.07 2.46 -0.95; Si -2.38 -0.80 -1.56; Si -0.08 -2.62 -1.43; N -1.86 -0.47 2.32; W -1.56 -2.33 1.35; W 1.80 -1.89 1.84; N 3.00 -1.13 0.33; W 1.18 1.75 -2.63; W -0.09 -0.33 3.35; W 2.55 -1.93 -1.55"}, "moving_most_across_the_top": "the guest", "at_the_end": {"neighbours": {"N": {"count": 4, "shortest_Å": 2.01, "mean_Å": 2.11}, "Si": {"count": 2, "shortest_Å": 2.71, "mean_Å": 2.88}, "W": {"count": 7, "shortest_Å": 2.73, "mean_Å": 3.2}}, "charge_e": 2.08, "volume_Å³": 11.8, "moment_μB": 0.0}, "jump_Å": 3.8, "neighbours_left_behind": 9, "other_atoms_that_moved_over_1_Å": ["Si 2.6", "Si 1.3"], "band": [[0.0, 0.0], [0.3, 0.28], [0.9, 0.33], [0.9, 1.58], [0.9, 1.89], [1.0, 1.58], [1.2, 1.99], [1.8, 1.83], [2.8, 2.75], [3.6, 1.5], [3.8, 1.08]], "other_bands'_tops_eV": ["3.16", "2.07 (to no well)", "2.07 (to no well)", "4.45 (unfinished)"], "proposed_paths_that_gave_no_band": 1, "moved_with_spin": false, "rise_in_the_cell's_pressure_from_start_to_top_GPa": 2.58}, "notes_on_the_results": {"doubts": ["The host settled by 0.7 eV around this guest, so its cell is no longer quite the one that other guests met."]}}, {"cell": 3, "doubts": ["Some of these results are doubtful; see the notes after them."], "barrier_eV": {"PBEsol": 0.93, "RPBE": 0.91}, "end_over_start_eV": {"r²SCAN": 0.23, "PBEsol": 0.19, "RPBE": 0.2}, "log10_of_the_hop's_rate_per_s": {"100 °C": {"r²SCAN": -0.1, "PBEsol": 0.3, "RPBE": 0.6, "spread": 0.7}, "400 °C": {"r²SCAN": 6.0, "PBEsol": 6.2, "RPBE": 6.3, "spread": 0.3}}, "host_settled_in_another_run_by_eV": {"r²SCAN": 0.94}, "in_r²SCAN": {"start's_distance_from_the_void_Å": 0.5, "at_the_start": {"neighbours": {"N": {"count": 4, "shortest_Å": 2.01, "mean_Å": 2.24}, "Si": {"count": 5, "shortest_Å": 2.62, "mean_Å": 2.86}, "W": {"count": 4, "shortest_Å": 2.8, "mean_Å": 3.03}}, "charge_e": 1.92, "volume_Å³": 11.9, "moment_μB": 0.0, "atoms_near": "N 0.62 0.53 1.84; N -0.80 2.05 0.20; N -1.51 -1.62 -0.39; N 0.76 -2.00 1.29; Si -2.46 -0.52 0.74; Si -0.30 -2.11 -1.52; W 1.81 -0.94 -1.92; W -1.20 1.27 2.23; Si 0.68 1.50 -2.39; Si 0.46 -0.99 2.80; W -2.51 1.55 -0.85; N -1.08 1.57 -2.46; Si 0.55 3.10 0.01; W 2.82 -1.71 0.86; Si 0.12 -3.47 0.49; N 1.73 2.85 1.18; N 1.28 2.93 -1.59"}, "host_atoms_displaced_over_1_Å_at_the_start": {"W": 1}, "rise_in_the_cell's_pressure_on_insertion_GPa": 2.17, "estimated_change_at_a_relaxed_volume_eV": {"solution_energy": -0.1, "barrier": 0.01}, "at_the_top": {"neighbours": {"N": {"count": 4, "shortest_Å": 1.96, "mean_Å": 2.35}, "Si": {"count": 6, "shortest_Å": 2.81, "mean_Å": 2.99}, "W": {"count": 5, "shortest_Å": 2.74, "mean_Å": 3.13}}, "charge_e": 1.94, "volume_Å³": 12.5, "moment_μB": 0.0, "atoms_near": "N -0.19 0.27 1.93; N -1.40 1.75 0.01; N 0.11 -2.18 1.14; N 1.06 2.35 0.91; W 1.23 -1.20 -2.13; Si -0.95 -2.03 -1.70; Si -0.12 2.88 -0.18; Si 0.02 1.28 -2.64; W -1.97 1.00 1.96; Si -0.26 -1.32 2.70; W 2.21 -2.00 0.64; N -2.15 -2.20 -0.45; Si 2.95 0.25 -0.99; Si -2.97 -0.91 0.59; N 0.59 2.68 -1.78; N -1.73 1.29 -2.66; W 0.91 1.68 2.88; W -3.09 1.19 -1.01; Si -0.75 -3.50 0.24"}, "moving_most_across_the_top": "the guest", "at_the_end": {"neighbours": {"N": {"count": 3, "shortest_Å": 2.05, "mean_Å": 2.28}, "Si": {"count": 4, "shortest_Å": 2.61, "mean_Å": 2.93}, "W": {"count": 7, "shortest_Å": 2.87, "mean_Å": 3.22}}, "charge_e": 1.85, "volume_Å³": 12.9, "moment_μB": 0.0}, "jump_Å": 2.13, "neighbours_left_behind": 7, "other_atoms_that_moved_over_1_Å": ["Si 1.4"], "band": [[0.0, 0.0], [0.2, 0.33], [0.7, 0.96], [1.3, 0.63], [1.7, 0.17], [2.1, -0.28], [2.3, -0.44], [2.4, 0.25], [2.3, 0.13], [2.2, 0.28], [2.1, 0.34]], "band's_warnings": ["neb_end_point"], "other_bands'_tops_eV": ["0.97", "1.07", "1.07", "1.87 (unfinished)"], "moved_with_spin": false, "rise_in_the_cell's_pressure_from_start_to_top_GPa": -0.09}, "notes_on_the_results": {"doubts": ["Between its ends the band dips 0.4 eV below both, so the barrier isn't that of leaving the lowest state on the way."]}}], "run_times": ["a search for paths on the learned potential PET-MAD-S 1.6 (113 atoms): 8,815 s on 16 vCPUs (Intel Xeon).", "r²SCAN relaxations and elastic bands in our DFT code, for a guest in a void, 21 runs (113 atoms): 31 to 127 s each on one H100.", "searches for saddles and their ends with a learned potential, and not DFT, 10 runs (113 atoms): 58 to 178 s each on one shared H100.", "a search for paths on the learned potential PET-MAD-S 1.6, 5 runs (113 atoms): 1,084 to 2,873 s each on 4 vCPUs (AMD EPYC, Intel Xeon).", "searches for lower electronic states, and single points in r²SCAN, PBEsol and RPBE, in our DFT code, 9 runs (112 to 113 atoms): 30 to 117 s each on one H100.", "r²SCAN relaxation of an element's crystal in our DFT code (2 atoms): 15 s on 8 vCPUs (AMD EPYC).", "PBEsol relaxation of an element's crystal in our DFT code (2 atoms): 10 s on 8 vCPUs (AMD EPYC).", "RPBE relaxation of an element's crystal in our DFT code (2 atoms): 11 s on 8 vCPUs (AMD EPYC).", "searches for lower electronic states, and single points in r²SCAN, PBEsol and RPBE, in our DFT code, 2 runs (112 atoms): 32 s each on one H200."]}